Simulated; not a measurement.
{"formula": "Cu2Mn3O8", "space_group": "C2", "property": "orbital make-up of the electronic states", "method": {"name": "r²SCAN+U (U = 3 eV on Cu and 1.7 eV on Mn), with Löwdin's projections of the states", "program": "our DFT code", "known_error": "In our tests on eleven compounds of Cr to Ni, VASP's U, which acts on other orbitals than our DFT code's, gave the d states 1 to 9 points more of the valence edge, in one made the lowest empty state another band's, and moved the d states' centre up by up to 0.4 eV and the anion's p down by up to 0.6 in the five where those were compared, while another choice of orbitals often changes a share by 10 to 60% of itself."}, "notes": ["Our DFT code projects the states on free atoms' orbitals, made orthogonal by Löwdin's method, and our own script averages over energy, so counts and shares are approximate.", "A shell's centre is the mean energy of the middle 80% of its filled states, over all its element's atoms, and its marks are the means around their 10% and 90% points. Its count includes its share of the bonds, so a formally empty shell has one too.", "What a shell has below the lowest energy that is counted, as in the 2s bands of N, O and F, is left out, so its count can be short.", "Energies are from the valence-band top, and states are counted down to −12 eV. A shell may have gaps between its marks, so its centre is a mean and needn't be a level. Weight in a distant band can pull a mark far out, and the centre too.", "The U lowers the filled states of the shell that it acts on and raises the empty ones, so these figures depend on its size.", "The shares of the highest filled and the lowest empty state are means over any states that are degenerate with them. Those within 0.3 eV can differ, since a flatter band nearby can outweigh that state.", "The rest of the states lies in shells that aren't named, such as most elements' outer s, or in no orbital, as between the atoms. Most metals' empty p shells aren't projected on, so their neighbours' counts and shares take in part of that weight.", "The remaining notes are on the crystal's structure and ground state.", "In our tests on ten oxides and oxychlorides of divalent Cu, the gap in r²SCAN with a U missed measured ones by 0.4 eV on average, and was from 1.0 too narrow to 0.4 too wide.", "r²SCAN+U can choose the wrong magnetic order, or give one to a crystal that really has none.", "Where Cu is beyond divalent, the gap and the moments can be false: r²SCAN with a U gave both to LaCuO₃, whose films are paramagnetic metals (Wang et al., arXiv:2504.07369, 2025).", "With a U, an order of the d orbitals can distort a crystal far more than it really does."], "caution": "The crystal's structure or ground state is in some doubt; see the notes after the results.", "structure": {"cell": {"a": 10.034, "b": 5.726, "c": 4.808, "beta": 107.53}, "sites": [["Cu", "4c", 0.2254, 0, 0.6786], ["Mn", "2a", 0, 0.1744, 0], ["Mn", "2a", 0, 0.694, 0], ["Mn", "2b", 0, 0.4382, 0.5], ["O", "4c", 0.1038, 0.4362, 0.9017], ["O", "4c", 0.1062, 0.9362, 0.9193], ["O", "4c", 0.1109, 0.2122, 0.3897], ["O", "4c", 0.1145, 0.6625, 0.391]], "relaxed_in": "r²SCAN+U (U = 3 eV on Cu and 1.7 eV on Mn)", "starting_structure": "a calculated one from the Alexandria database"}, "values": {"filled_shells": {"Cu 3d": {"electrons_per_atom": 9.2, "centre_eV": -3.23, "lower_mark_eV": -5.4, "upper_mark_eV": -1.4}, "Mn 3d": {"electrons_per_atom": 4.8, "centre_eV": -4.0, "lower_mark_eV": -6.2, "upper_mark_eV": -1.4}, "O 2p": {"electrons_per_atom": 5.0, "centre_eV": -3.12, "lower_mark_eV": -5.8, "upper_mark_eV": -0.7}}, "shares_within_0.3_eV_of_the_valence_band_top_percent": {"O 2p": 77, "Mn 3d": 11, "Cu 3d": 10, "the rest": 2}, "shares_within_0.3_eV_of_the_conduction_band_bottom_percent": {"Cu 3d": 50, "O 2p": 25, "Mn 3d": 18, "the rest": 7}, "shares_of_the_highest_filled_state_percent": {"O 2p": 73, "Cu 3d": 16, "Mn 3d": 10, "the rest": 2}, "shares_of_the_lowest_empty_state_percent": {"Cu 3d": 47, "O 2p": 22, "Mn 3d": 22, "the rest": 8}, "other_spins_edge_below_the_valence_band_top_eV": 0.16, "other_spins_edge_above_the_conduction_band_bottom_eV": 0.93, "top_and_bottom_have_opposite_spins": false}, "ground_state": {"method": "r²SCAN+U", "program": "our DFT code", "energy_above_hull_meV_per_atom": 32, "magnetic_order": "ferrimagnetic"}, "notes_on_the_results": {"notes": ["The remaining notes are on the crystal's structure and ground state.", "The crystal's relaxation moved far from the starting structure.", "The crystal's relaxation began in space group C2/m with 13 atoms in the primitive cell, and didn't keep that symmetry.", "Another structure of this formula, a measured one (COD 2106773) in space group C2/m, lies 27 meV per atom below the crystal.", "The electrons with a U may settle in several states, and this is the lowest that a search found in this cell."]}, "run_times": {"this_property": ["Our DFT code, r²SCAN+U single point with density of states (13 atoms, 6×6×6 k-mesh, 12×12×12 k-mesh for the density of states, spin-polarised): 1.8 min on 16 vCPUs (AMD EPYC)."]}}